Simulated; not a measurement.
{"material": "amorphous Mg₀.₆Lu₀.₄O₁.₂ on 4H-SiC", "family": "amorphous insulators on GaN and silicon carbide", "design": {"channel": "4H-SiC", "host": "Mg", "guest": "Lu", "share": 0.4, "nitrogen": 0}, "what": "one periodic stack of amorphous Mg₀.₆Lu₀.₄O₁.₂ and 4H-SiC(0001), with two interfaces", "formula": "Lu20Mg30C120H24O72Si120", "method": "Quenched from the melt with the learned potential PET-MAD, and partly relaxed in r²SCAN with the channel's inner planes held. The barriers use this stack's line-up, HSE06 edges for the channel, and dielectric-dependent PBE0 edges for the vibrating glass. The channel is two mirrored halves, whose backs are capped with hydrogen and face each other across a gap.", "check_against_measurements": {"summary": "Barriers for holes were compared with 18 photoemission values from three groups, mostly of simple oxides on GaN. A change of insulator within one group's values was 0.63 eV off, against 1.03 eV for predicting no change, but among the metal oxides alone it was hardly better than predicting no change. Barriers for electrons failed the same check (1.6 eV off, no better than no change), and oxynitrides, the interface's own dipole and the other properties are unchecked.", "properties": {"barrier for holes": {"bar": "missed, with an error in a change of 0.63 eV, where 0.5 was allowed and predicting no change gives 1.03", "least_change_taken_as_resolved": "0.65 eV"}}, "failed": {"barrier for electrons": "an error in a change of 1.63 eV, against a bar of 0.50 and 1.60 for predicting no change"}}, "known_limit": "Against 12 measured cases on GaN and SiC, ten of this method's conduction edges were within about 0.8 eV, as often high as low. MgO's was about 3 eV too low, and that of an oxide of Al and Ti 1.5 eV too high. So a change in the barrier for electrons between insulators was no better than predicting none.", "caveats": ["By our own rule, a cell is partly crystallised if its cations' strongest Bragg peak is over half a perfect crystal's. Glassy ones have 0.15 to 0.4 of it, and some lie between.", "The hybrid's gaps of these glasses can miss those of real films by about 2 eV either way. Silica's is 9.9 eV against a measured 8.9 (Afanas'ev and Stesmans, 2000), and MgO's barriers on GaN are 2.3 eV for holes and 0.1 for electrons, against a measured 1.2 and 2.8 (Supardan and colleagues, 2019)."], "why_null": "On GaN, this method put the conduction edge about 3 eV too low for MgO, and 1.5 eV too high for an oxide of Al and Ti, so it gives no barrier for electrons for insulators like those.", "quench_ps": 13.8, "partly_crystallised": false, "strongest_bragg_peak_of_the_cations": 0.332, "barriers_ev": {"electrons": null, "holes": 2.555}, "r2scan_gap_at_one_k_point_ev": 2.327, "largest_force_left_ev_angstrom": 0.572, "structure_from_learned_potential": {"lattice_angstrom": [[9.228, 5.328, 0.0], [-9.228, 5.328, 0.0], [0.0, 0.0, 46.179]], "sites_fractional": [["Si", 0.9966, 0.5016, 0.5929], ["Si", 0.1661, 0.8363, 0.5929], ["Si", 0.0035, 0.0067, 0.5922], ["Si", 0.165, 0.3343, 0.5936], ["Si", 0.3357, 0.6683, 0.5941], ["Si", 0.3347, 0.1709, 0.5932], ["Si", 0.4981, 0.4984, 0.5933], ["Si", 0.6628, 0.8303, 0.5942], ["Si", 0.4984, 0.0008, 0.5937], ["Si", 0.6659, 0.3357, 0.5934], ["Si", 0.8315, 0.6698, 0.5935], ["Si", 0.8308, 0.1683, 0.5935], ["C", 0.1669, 0.6679, 0.5807], ["C", 0.333, 0.002, 0.5799], ["C", 0.1686, 0.171, 0.5792], ["C", 0.3318, 0.5009, 0.5802], ["C", 0.4998, 0.8345, 0.5802], ["C", 0.5005, 0.3344, 0.5794], ["C", 0.6647, 0.6668, 0.5799], ["C", 0.8311, 0.0001, 0.5807], ["C", 0.6649, 0.1676, 0.5801], ["C", 0.8322, 0.503, 0.5799], ["C", 0.9996, 0.8362, 0.5797], ["C", 0.998, 0.3348, 0.58], ["Si", 0.1669, 0.6668, 0.5391], ["Si", 0.3334, 0.0004, 0.5389], ["Si", 0.1672, 0.1677, 0.5386], ["Si", 0.3329, 0.5002, 0.5391], ["Si", 0.5, 0.8333, 0.5391], ["Si", 0.5001, 0.3334, 0.5388], ["Si", 0.6662, 0.6667, 0.539], ["Si", 0.8325, 0.9997, 0.5391], ["Si", 0.6662, 0.1667, 0.539], ["Si", 0.8329, 0.5005, 0.5388], ["Si", 0.9999, 0.8338, 0.5388], ["Si", 0.9996, 0.3336, 0.5389], ["C", 0.1667, 0.5, 0.5254], ["C", 0.3333, 0.8333, 0.5254], ["C", 0.1667, 1.0, 0.5254], ["C", 0.3333, 0.3333, 0.5254], ["C", 0.5, 0.6667, 0.5254], ["C", 0.5, 0.1667, 0.5254], ["C", 0.6667, 0.5, 0.5254], ["C", 0.8333, 0.8333, 0.5254], ["C", 0.6667, 1.0, 0.5254], ["C", 0.8333, 0.3333, 0.5254], ["C", 0.0, 0.6667, 0.5254], ["C", 0.0, 0.1667, 0.5254], ["Si", 0.1667, 0.5, 0.4844], ["Si", 0.3333, 0.8333, 0.4844], ["Si", 0.1667, 1.0, 0.4844], ["Si", 0.3333, 0.3333, 0.4844], ["Si", 0.5, 0.6667, 0.4844], ["Si", 0.5, 0.1667, 0.4844], ["Si", 0.6667, 0.5, 0.4844], ["Si", 0.8333, 0.8333, 0.4844], ["Si", 0.6667, 1.0, 0.4844], ["Si", 0.8333, 0.3333, 0.4844], ["Si", 0.0, 0.6667, 0.4844], ["Si", 0.0, 0.1667, 0.4844], ["C", 0.1667, 0.6667, 0.4707], ["C", 0.3333, 0.0, 0.4707], ["C", 0.1667, 0.1667, 0.4707], ["C", 0.3333, 0.5, 0.4707], ["C", 0.5, 0.8333, 0.4707], ["C", 0.5, 0.3333, 0.4707], ["C", 0.6667, 0.6667, 0.4707], ["C", 0.8333, 0.0, 0.4707], ["C", 0.6667, 0.1667, 0.4707], ["C", 0.8333, 0.5, 0.4707], ["C", 0.0, 0.8333, 0.4707], ["C", 0.0, 0.3333, 0.4707], ["Si", 0.1667, 0.6667, 0.4298], ["Si", 0.3333, 0.0, 0.4298], ["Si", 0.1667, 0.1667, 0.4298], ["Si", 0.3333, 0.5, 0.4298], ["Si", 0.5, 0.8333, 0.4298], ["Si", 0.5, 0.3333, 0.4298], ["Si", 0.6667, 0.6667, 0.4298], ["Si", 0.8333, 0.0, 0.4298], ["Si", 0.6667, 0.1667, 0.4298], ["Si", 0.8333, 0.5, 0.4298], ["Si", 0.0, 0.8333, 0.4298], ["Si", 0.0, 0.3333, 0.4298], ["C", 1.0, 0.5, 0.4163], ["C", 0.1667, 0.8333, 0.4163], ["C", 0.0, 0.0, 0.4163], ["C", 0.1667, 0.3333, 0.4163], ["C", 0.3333, 0.6667, 0.4163], ["C", 0.3333, 0.1667, 0.4163], ["C", 0.5, 0.5, 0.4163], ["C", 0.6667, 0.8333, 0.4163], ["C", 0.5, 1.0, 0.4163], ["C", 0.6667, 0.3333, 0.4163], ["C", 0.8333, 0.6667, 0.4163], ["C", 0.8333, 0.1667, 0.4163], ["Si", 1.0, 0.5, 0.3753], ["Si", 0.1667, 0.8333, 0.3753], ["Si", 0.0, 0.0, 0.3753], ["Si", 0.1667, 0.3333, 0.3753], ["Si", 0.3333, 0.6667, 0.3753], ["Si", 0.3333, 0.1667, 0.3753], ["Si", 0.5, 0.5, 0.3753], ["Si", 0.6667, 0.8333, 0.3753], ["Si", 0.5, 1.0, 0.3753], ["Si", 0.6667, 0.3333, 0.3753], ["Si", 0.8333, 0.6667, 0.3753], ["Si", 0.8333, 0.1667, 0.3753], ["C", 0.1667, 0.6667, 0.3617], ["C", 0.3333, 0.0, 0.3617], ["C", 0.1667, 0.1667, 0.3617], ["C", 0.3333, 0.5, 0.3617], ["C", 0.5, 0.8333, 0.3617], ["C", 0.5, 0.3333, 0.3617], ["C", 0.6667, 0.6667, 0.3617], ["C", 0.8333, 0.0, 0.3617], ["C", 0.6667, 0.1667, 0.3617], ["C", 0.8333, 0.5, 0.3617], ["C", 0.0, 0.8333, 0.3617], ["C", 0.0, 0.3333, 0.3617], ["H", 0.1667, 0.6667, 0.3385], ["H", 0.3333, 0.0, 0.3385], ["H", 0.1667, 0.1667, 0.3385], ["H", 0.3333, 0.5, 0.3385], ["H", 0.5, 0.8333, 0.3385], ["H", 0.5, 0.3333, 0.3385], ["H", 0.6667, 0.6667, 0.3385], ["H", 0.8333, 0.0, 0.3385], ["H", 0.6667, 0.1667, 0.3385], ["H", 0.8333, 0.5, 0.3385], ["H", 0.0, 0.8333, 0.3385], ["H", 0.0, 0.3333, 0.3385], ["Si", 0.0039, 0.5065, 0.0], ["Si", 0.1705, 0.8376, 1.0], ["Si", 0.002, 0.0025, 0.0007], ["Si", 0.1714, 0.3351, 0.0002], ["Si", 0.3369, 0.6703, 0.9996], ["Si", 0.3356, 0.1696, 0.9994], ["Si", 0.4997, 0.5012, 0.999], ["Si", 0.6667, 0.8364, 0.0003], ["Si", 0.5012, 0.0051, 0.0006], ["Si", 0.6718, 0.3427, 0.999], ["Si", 0.8361, 0.6706, 0.9997], ["Si", 0.8371, 0.1714, 0.0006], ["C", 0.17, 0.6705, 0.0135], ["C", 0.3351, 0.0032, 0.0139], ["C", 0.1685, 0.1683, 0.014], ["C", 0.3353, 0.5031, 0.0134], ["C", 0.5021, 0.8375, 0.0136], ["C", 0.5027, 0.3365, 0.0129], ["C", 0.6685, 0.6697, 0.013], ["C", 0.8343, 0.0027, 0.0135], ["C", 0.6697, 0.1726, 0.013], ["C", 0.8373, 0.5057, 0.0135], ["C", 0.0022, 0.8356, 0.0134], ["C", 0.0036, 0.3381, 0.0132], ["Si", 0.1673, 0.6673, 0.0545], ["Si", 0.3335, 0.0005, 0.0546], ["Si", 0.1672, 0.167, 0.0546], ["Si", 0.3337, 0.5004, 0.0543], ["Si", 0.5002, 0.8338, 0.0546], ["Si", 0.5004, 0.3338, 0.0541], ["Si", 0.6669, 0.6669, 0.0542], ["Si", 0.8333, 0.0003, 0.0546], ["Si", 0.667, 0.1679, 0.0543], ["Si", 0.8339, 0.501, 0.0545], ["Si", 0.0003, 0.8335, 0.0545], ["Si", 0.0008, 0.3344, 0.0544], ["C", 0.1667, 0.5, 0.068], ["C", 0.3333, 0.8333, 0.068], ["C", 0.1667, 1.0, 0.068], ["C", 0.3333, 0.3333, 0.068], ["C", 0.5, 0.6667, 0.068], ["C", 0.5, 0.1667, 0.068], ["C", 0.6667, 0.5, 0.068], ["C", 0.8333, 0.8333, 0.068], ["C", 0.6667, 1.0, 0.068], ["C", 0.8333, 0.3333, 0.068], ["C", 0.0, 0.6667, 0.068], ["C", 0.0, 0.1667, 0.068], ["Si", 0.1667, 0.5, 0.109], ["Si", 0.3333, 0.8333, 0.109], ["Si", 0.1667, 1.0, 0.109], ["Si", 0.3333, 0.3333, 0.109], ["Si", 0.5, 0.6667, 0.109], ["Si", 0.5, 0.1667, 0.109], ["Si", 0.6667, 0.5, 0.109], ["Si", 0.8333, 0.8333, 0.109], ["Si", 0.6667, 1.0, 0.109], ["Si", 0.8333, 0.3333, 0.109], ["Si", 0.0, 0.6667, 0.109], ["Si", 0.0, 0.1667, 0.109], ["C", 0.1667, 0.6667, 0.1227], ["C", 0.3333, 0.0, 0.1227], ["C", 0.1667, 0.1667, 0.1227], ["C", 0.3333, 0.5, 0.1227], ["C", 0.5, 0.8333, 0.1227], ["C", 0.5, 0.3333, 0.1227], ["C", 0.6667, 0.6667, 0.1227], ["C", 0.8333, 0.0, 0.1227], ["C", 0.6667, 0.1667, 0.1227], ["C", 0.8333, 0.5, 0.1227], ["C", 0.0, 0.8333, 0.1227], ["C", 0.0, 0.3333, 0.1227], ["Si", 0.1667, 0.6667, 0.1636], ["Si", 0.3333, 0.0, 0.1636], ["Si", 0.1667, 0.1667, 0.1636], ["Si", 0.3333, 0.5, 0.1636], ["Si", 0.5, 0.8333, 0.1636], ["Si", 0.5, 0.3333, 0.1636], ["Si", 0.6667, 0.6667, 0.1636], ["Si", 0.8333, 0.0, 0.1636], ["Si", 0.6667, 0.1667, 0.1636], ["Si", 0.8333, 0.5, 0.1636], ["Si", 0.0, 0.8333, 0.1636], ["Si", 0.0, 0.3333, 0.1636], ["C", 1.0, 0.5, 0.1771], ["C", 0.1667, 0.8333, 0.1771], ["C", 0.0, 0.0, 0.1771], ["C", 0.1667, 0.3333, 0.1771], ["C", 0.3333, 0.6667, 0.1771], ["C", 0.3333, 0.1667, 0.1771], ["C", 0.5, 0.5, 0.1771], ["C", 0.6667, 0.8333, 0.1771], ["C", 0.5, 1.0, 0.1771], ["C", 0.6667, 0.3333, 0.1771], ["C", 0.8333, 0.6667, 0.1771], ["C", 0.8333, 0.1667, 0.1771], ["Si", 1.0, 0.5, 0.2181], ["Si", 0.1667, 0.8333, 0.2181], ["Si", 0.0, 0.0, 0.2181], ["Si", 0.1667, 0.3333, 0.2181], ["Si", 0.3333, 0.6667, 0.2181], ["Si", 0.3333, 0.1667, 0.2181], ["Si", 0.5, 0.5, 0.2181], ["Si", 0.6667, 0.8333, 0.2181], ["Si", 0.5, 1.0, 0.2181], ["Si", 0.6667, 0.3333, 0.2181], ["Si", 0.8333, 0.6667, 0.2181], ["Si", 0.8333, 0.1667, 0.2181], ["C", 0.1667, 0.6667, 0.2318], ["C", 0.3333, 0.0, 0.2318], ["C", 0.1667, 0.1667, 0.2318], ["C", 0.3333, 0.5, 0.2318], ["C", 0.5, 0.8333, 0.2318], ["C", 0.5, 0.3333, 0.2318], ["C", 0.6667, 0.6667, 0.2318], ["C", 0.8333, 0.0, 0.2318], ["C", 0.6667, 0.1667, 0.2318], ["C", 0.8333, 0.5, 0.2318], ["C", 0.0, 0.8333, 0.2318], ["C", 0.0, 0.3333, 0.2318], ["H", 0.1667, 0.6667, 0.2549], ["H", 0.3333, 0.0, 0.2549], ["H", 0.1667, 0.1667, 0.2549], ["H", 0.3333, 0.5, 0.2549], ["H", 0.5, 0.8333, 0.2549], ["H", 0.5, 0.3333, 0.2549], ["H", 0.6667, 0.6667, 0.2549], ["H", 0.8333, 0.0, 0.2549], ["H", 0.6667, 0.1667, 0.2549], ["H", 0.8333, 0.5, 0.2549], ["H", 0.0, 0.8333, 0.2549], ["H", 0.0, 0.3333, 0.2549], ["O", 0.3353, 0.2299, 0.8652], ["O", 0.9875, 0.5022, 0.6292], ["Mg", 0.3772, 0.8408, 0.777], ["O", 0.9857, 0.8264, 0.7356], ["O", 0.8365, 0.6834, 0.6289], ["Mg", 0.8573, 0.6097, 0.7246], ["Lu", 0.3541, 0.579, 0.7808], ["O", 0.0104, 0.5169, 0.964], ["O", 0.8342, 0.9928, 0.6736], ["O", 0.97, 0.9362, 0.8605], ["Mg", 0.4974, 0.8502, 0.9425], ["O", 0.957, 0.2888, 0.7425], ["O", 0.959, 0.2579, 0.855], ["O", 0.6578, 0.9805, 0.8547], ["Mg", 0.7248, 0.4331, 0.7746], ["Mg", 0.0171, 0.8523, 0.9395], ["Lu", 0.4048, 0.1621, 0.8257], ["Lu", 0.1608, 0.5026, 0.6552], ["O", 0.8425, 0.172, 0.9647], ["O", 0.3347, 0.1723, 0.6286], ["O", 0.3422, 0.6714, 0.6302], ["O", 0.8475, 0.3528, 0.9122], ["O", 0.1892, 0.141, 0.8121], ["O", 0.3274, 0.1622, 0.9646], ["O", 0.1104, 0.1312, 0.7005], ["O", 0.317, 0.4149, 0.7488], ["Lu", 0.6781, 0.1874, 0.9378], ["O", 0.9355, 0.5569, 0.7572], ["Mg", 0.1865, 0.6827, 0.9419], ["O", 0.455, 0.0171, 0.8028], ["Mg", 0.0911, 0.7618, 0.7653], ["O", 0.1764, 0.3937, 0.8001], ["Mg", 0.8103, 0.322, 0.7122], ["O", 0.673, 0.1993, 0.6799], ["Lu", 0.506, 0.2551, 0.6618], ["O", 0.0141, 0.0207, 0.6279], ["Mg", 0.3194, 0.6966, 0.7065], ["O", 0.692, 0.3606, 0.9637], ["O", 0.9929, 0.3267, 0.6797], ["Mg", 0.1718, 0.0119, 0.65], ["O", 0.6541, 0.3218, 0.7376], ["Lu", 0.1406, 0.3275, 0.7146], ["O", 0.1476, 0.5405, 0.9078], ["Mg", 0.1297, 0.272, 0.8331], ["Lu", 0.6625, 0.6573, 0.9378], ["Lu", 0.036, 0.3572, 0.9365], ["O", 0.1893, 0.6712, 0.7913], ["Mg", 0.8324, 0.0921, 0.7575], ["O", 0.3409, 0.1852, 0.7394], ["O", 0.6709, 0.3374, 0.6288], ["Mg", 0.8578, 0.5219, 0.9351], ["O", 0.1739, 0.0147, 0.9173], ["O", 0.624, 0.0255, 0.7583], ["Mg", 0.0019, 0.9661, 0.8184], ["Mg", 0.8118, 0.3353, 0.839], ["O", 0.8013, 0.3239, 0.798], ["O", 0.8535, 0.9937, 0.7944], ["O", 0.3428, 0.6829, 0.9644], ["Lu", 0.6544, 0.0057, 0.661], ["O", 0.659, 0.8201, 0.6303], ["O", 0.4998, 0.1484, 0.9106], ["O", 0.495, 0.9935, 0.6292], ["Mg", 0.1635, 0.1585, 0.942], ["Lu", 0.2067, 0.9957, 0.7152], ["Mg", 0.1682, 0.7279, 0.8878], ["Lu", 0.8525, 0.0401, 0.8805], ["Mg", 0.9218, 0.9471, 0.705], ["O", 0.8301, 0.1727, 0.6293], ["O", 0.5018, 0.5066, 0.9642], ["O", 0.491, 0.3035, 0.7888], ["O", 0.6062, 0.2445, 0.8529], ["O", 0.5104, 0.8234, 0.6879], ["O", 0.246, 0.8887, 0.8578], ["Mg", 0.2803, 0.2568, 0.7766], ["Mg", 0.3284, 0.8604, 0.6538], ["O", 0.1719, 0.8389, 0.9643], ["O", 0.4995, 0.0099, 0.9648], ["O", 0.69, 0.5445, 0.9024], ["O", 0.2879, 0.9124, 0.7489], ["O", 0.983, 0.5527, 0.8508], ["Mg", 0.1031, 0.7277, 0.8263], ["Lu", 0.0089, 0.4343, 0.7802], ["O", 0.3943, 0.7177, 0.7448], ["O", 0.3459, 0.8403, 0.9141], ["O", 0.9967, 0.9981, 0.9652], ["O", 0.7843, 0.9167, 0.7353], ["Lu", 0.4962, 0.9864, 0.8813], ["O", 0.5272, 0.4434, 0.6859], ["Mg", 0.9897, 0.1682, 0.6536], ["O", 0.6626, 0.839, 0.964], ["Lu", 0.8288, 0.8035, 0.7681], ["O", 0.1511, 0.3292, 0.6291], ["O", 0.6901, 0.5885, 0.7529], ["O", 0.0021, 0.7, 0.912], ["Lu", 0.5062, 0.4109, 0.7304], ["O", 0.6617, 0.9988, 0.9144], ["O", 0.3317, 0.0333, 0.6771], ["Lu", 0.6459, 0.9821, 0.8095], ["Mg", 0.1781, 0.0263, 0.8764], ["Mg", 0.3329, 0.0134, 0.9388], ["O", 0.1662, 0.8412, 0.6287], ["Mg", 0.8726, 0.738, 0.8866], ["Lu", 0.5013, 0.6122, 0.6631], ["O", 0.1866, 0.6995, 0.6784], ["O", 0.302, 0.5158, 0.689], ["O", 0.1725, 0.3251, 0.9649], ["O", 0.9974, 0.163, 0.9161], ["Lu", 0.9849, 0.6713, 0.6603], ["Mg", 0.5845, 0.87, 0.7299], ["Lu", 0.4932, 0.1298, 0.7597], ["Mg", 0.999, 0.4289, 0.88], ["Lu", 0.539, 0.3287, 0.8866], ["O", 0.9955, 0.8007, 0.7992], ["Mg", 0.8499, 0.8581, 0.6472], ["Mg", 0.837, 0.0019, 0.9422], ["O", 0.8614, 0.5062, 0.69], ["Mg", 0.8268, 0.3365, 0.653], ["O", 0.8236, 0.8502, 0.9139], ["O", 0.8395, 0.6731, 0.9632], ["O", 0.0009, 0.8616, 0.6766], ["O", 0.4931, 0.4916, 0.6282], ["O", 0.5121, 0.7699, 0.7995]]}, "structure_after_r2scan": {"lattice_angstrom": [[9.228, 5.328, 0.0], [-9.228, 5.328, 0.0], [0.0, 0.0, 46.179]], "sites_fractional": [["Si", 0.9961, 0.4978, 0.5936], ["Si", 0.1637, 0.8302, 0.5927], ["Si", 0.0031, 0.003, 0.5917], ["Si", 0.1645, 0.3309, 0.5933], ["Si", 0.3334, 0.6649, 0.5943], ["Si", 0.3341, 0.1674, 0.5935], ["Si", 0.4969, 0.4967, 0.5939], ["Si", 0.6639, 0.8281, 0.594], ["Si", 0.4977, 0.9971, 0.594], ["Si", 0.6649, 0.3318, 0.594], ["Si", 0.8308, 0.6653, 0.5941], ["Si", 0.8289, 0.1638, 0.5931], ["C", 0.1651, 0.6637, 0.5804], ["C", 0.3317, 0.998, 0.5801], ["C", 0.1685, 0.168, 0.5792], ["C", 0.3311, 0.4984, 0.5802], ["C", 0.4991, 0.8313, 0.5804], ["C", 0.4999, 0.3324, 0.58], ["C", 0.6647, 0.6638, 0.5802], ["C", 0.8316, 0.9977, 0.5802], ["C", 0.6635, 0.1644, 0.5801], ["C", 0.8315, 0.4993, 0.5804], ["C", 0.9981, 0.8322, 0.5797], ["C", 0.997, 0.3316, 0.5801], ["Si", 0.1664, 0.6658, 0.5392], ["Si", 0.3333, 0.9998, 0.5391], ["Si", 0.1675, 0.1673, 0.5387], ["Si", 0.3329, 0.4998, 0.5392], ["Si", 0.4998, 0.8328, 0.5393], ["Si", 0.5001, 0.3331, 0.5392], ["Si", 0.6663, 0.666, 0.5392], ["Si", 0.8326, 0.9993, 0.5391], ["Si", 0.6658, 0.1661, 0.5391], ["Si", 0.8328, 0.4999, 0.5392], ["Si", 0.9995, 0.8329, 0.5389], ["Si", 0.9994, 0.3332, 0.5391], ["C", 0.1667, 0.5, 0.5254], ["C", 0.3333, 0.8333, 0.5254], ["C", 0.1667, 1.0, 0.5254], ["C", 0.3333, 0.3333, 0.5254], ["C", 0.5, 0.6667, 0.5254], ["C", 0.5, 0.1667, 0.5254], ["C", 0.6667, 0.5, 0.5254], ["C", 0.8333, 0.8333, 0.5254], ["C", 0.6667, 1.0, 0.5254], ["C", 0.8333, 0.3333, 0.5254], ["C", 0.0, 0.6667, 0.5254], ["C", 0.0, 0.1667, 0.5254], ["Si", 0.1667, 0.5, 0.4844], ["Si", 0.3333, 0.8333, 0.4844], ["Si", 0.1667, 1.0, 0.4844], ["Si", 0.3333, 0.3333, 0.4844], ["Si", 0.5, 0.6667, 0.4844], ["Si", 0.5, 0.1667, 0.4844], ["Si", 0.6667, 0.5, 0.4844], ["Si", 0.8333, 0.8333, 0.4844], ["Si", 0.6667, 1.0, 0.4844], ["Si", 0.8333, 0.3333, 0.4844], ["Si", 0.0, 0.6667, 0.4844], ["Si", 0.0, 0.1667, 0.4844], ["C", 0.1667, 0.6667, 0.4707], ["C", 0.3333, 0.0, 0.4707], ["C", 0.1667, 0.1667, 0.4707], ["C", 0.3333, 0.5, 0.4707], ["C", 0.5, 0.8333, 0.4707], ["C", 0.5, 0.3333, 0.4707], ["C", 0.6667, 0.6667, 0.4707], ["C", 0.8333, 0.0, 0.4707], ["C", 0.6667, 0.1667, 0.4707], ["C", 0.8333, 0.5, 0.4707], ["C", 0.0, 0.8333, 0.4707], ["C", 0.0, 0.3333, 0.4707], ["Si", 0.1667, 0.6667, 0.4298], ["Si", 0.3333, 0.0, 0.4298], ["Si", 0.1667, 0.1667, 0.4298], ["Si", 0.3333, 0.5, 0.4298], ["Si", 0.5, 0.8333, 0.4298], ["Si", 0.5, 0.3333, 0.4298], ["Si", 0.6667, 0.6667, 0.4298], ["Si", 0.8333, 0.0, 0.4298], ["Si", 0.6667, 0.1667, 0.4298], ["Si", 0.8333, 0.5, 0.4298], ["Si", 0.0, 0.8333, 0.4298], ["Si", 0.0, 0.3333, 0.4298], ["C", 1.0, 0.5, 0.4163], ["C", 0.1667, 0.8333, 0.4163], ["C", 0.0, 0.0, 0.4163], ["C", 0.1667, 0.3333, 0.4163], ["C", 0.3333, 0.6667, 0.4163], ["C", 0.3333, 0.1667, 0.4163], ["C", 0.5, 0.5, 0.4163], ["C", 0.6667, 0.8333, 0.4163], ["C", 0.5, 1.0, 0.4163], ["C", 0.6667, 0.3333, 0.4163], ["C", 0.8333, 0.6667, 0.4163], ["C", 0.8333, 0.1667, 0.4163], ["Si", 1.0, 0.5, 0.3753], ["Si", 0.1667, 0.8333, 0.3753], ["Si", 0.0, 0.0, 0.3753], ["Si", 0.1667, 0.3333, 0.3753], ["Si", 0.3333, 0.6667, 0.3753], ["Si", 0.3333, 0.1667, 0.3753], ["Si", 0.5, 0.5, 0.3753], ["Si", 0.6667, 0.8333, 0.3753], ["Si", 0.5, 1.0, 0.3753], ["Si", 0.6667, 0.3333, 0.3753], ["Si", 0.8333, 0.6667, 0.3753], ["Si", 0.8333, 0.1667, 0.3753], ["C", 0.1667, 0.6667, 0.3617], ["C", 0.3333, 0.0, 0.3617], ["C", 0.1667, 0.1667, 0.3617], ["C", 0.3333, 0.5, 0.3617], ["C", 0.5, 0.8333, 0.3617], ["C", 0.5, 0.3333, 0.3617], ["C", 0.6667, 0.6667, 0.3617], ["C", 0.8333, 0.0, 0.3617], ["C", 0.6667, 0.1667, 0.3617], ["C", 0.8333, 0.5, 0.3617], ["C", 0.0, 0.8333, 0.3617], ["C", 0.0, 0.3333, 0.3617], ["H", 0.1667, 0.6667, 0.3385], ["H", 0.3333, 0.0, 0.3385], ["H", 0.1667, 0.1667, 0.3385], ["H", 0.3333, 0.5, 0.3385], ["H", 0.5, 0.8333, 0.3385], ["H", 0.5, 0.3333, 0.3385], ["H", 0.6667, 0.6667, 0.3385], ["H", 0.8333, 0.0, 0.3385], ["H", 0.6667, 0.1667, 0.3385], ["H", 0.8333, 0.5, 0.3385], ["H", 0.0, 0.8333, 0.3385], ["H", 0.0, 0.3333, 0.3385], ["Si", 0.0019, 0.5023, 0.9996], ["Si", 0.1679, 0.8336, 0.9998], ["Si", 0.9996, 0.9986, 0.0007], ["Si", 0.1686, 0.3318, 0.9998], ["Si", 0.3346, 0.6668, 0.9996], ["Si", 0.333, 0.1663, 0.9994], ["Si", 0.4966, 0.4972, 0.999], ["Si", 0.6641, 0.8322, 0.0002], ["Si", 0.499, 0.0019, 0.0006], ["Si", 0.6696, 0.3389, 0.9989], ["Si", 0.8344, 0.6666, 0.9996], ["Si", 0.8345, 0.168, 0.0003], ["C", 0.1677, 0.6671, 0.0133], ["C", 0.333, 1.0, 0.0137], ["C", 0.1663, 0.1656, 0.0139], ["C", 0.3328, 0.4999, 0.0133], ["C", 0.5001, 0.8345, 0.0135], ["C", 0.5007, 0.3333, 0.0128], ["C", 0.6667, 0.6662, 0.0127], ["C", 0.8322, 0.9996, 0.0133], ["C", 0.6677, 0.1694, 0.0128], ["C", 0.8356, 0.5022, 0.0132], ["C", 0.0002, 0.8323, 0.0134], ["C", 0.0013, 0.3347, 0.0129], ["Si", 0.1668, 0.6666, 0.0543], ["Si", 0.333, 0.9999, 0.0545], ["Si", 0.1668, 0.1665, 0.0545], ["Si", 0.3331, 0.4998, 0.0542], ["Si", 0.4999, 0.8334, 0.0545], ["Si", 0.5001, 0.3332, 0.054], ["Si", 0.6667, 0.6664, 0.0541], ["Si", 0.8329, 0.9998, 0.0545], ["Si", 0.6667, 0.1674, 0.0542], ["Si", 0.8337, 0.5005, 0.0543], ["Si", 0.0, 0.8328, 0.0544], ["Si", 0.0004, 0.3338, 0.0542], ["C", 0.1667, 0.5, 0.068], ["C", 0.3333, 0.8333, 0.068], ["C", 0.1667, 1.0, 0.068], ["C", 0.3333, 0.3333, 0.068], ["C", 0.5, 0.6667, 0.068], ["C", 0.5, 0.1667, 0.068], ["C", 0.6667, 0.5, 0.068], ["C", 0.8333, 0.8333, 0.068], ["C", 0.6667, 1.0, 0.068], ["C", 0.8333, 0.3333, 0.068], ["C", 0.0, 0.6667, 0.068], ["C", 0.0, 0.1667, 0.068], ["Si", 0.1667, 0.5, 0.109], ["Si", 0.3333, 0.8333, 0.109], ["Si", 0.1667, 1.0, 0.109], ["Si", 0.3333, 0.3333, 0.109], ["Si", 0.5, 0.6667, 0.109], ["Si", 0.5, 0.1667, 0.109], ["Si", 0.6667, 0.5, 0.109], ["Si", 0.8333, 0.8333, 0.109], ["Si", 0.6667, 1.0, 0.109], ["Si", 0.8333, 0.3333, 0.109], ["Si", 0.0, 0.6667, 0.109], ["Si", 0.0, 0.1667, 0.109], ["C", 0.1667, 0.6667, 0.1227], ["C", 0.3333, 0.0, 0.1227], ["C", 0.1667, 0.1667, 0.1227], ["C", 0.3333, 0.5, 0.1227], ["C", 0.5, 0.8333, 0.1227], ["C", 0.5, 0.3333, 0.1227], ["C", 0.6667, 0.6667, 0.1227], ["C", 0.8333, 0.0, 0.1227], ["C", 0.6667, 0.1667, 0.1227], ["C", 0.8333, 0.5, 0.1227], ["C", 0.0, 0.8333, 0.1227], ["C", 0.0, 0.3333, 0.1227], ["Si", 0.1667, 0.6667, 0.1636], ["Si", 0.3333, 0.0, 0.1636], ["Si", 0.1667, 0.1667, 0.1636], ["Si", 0.3333, 0.5, 0.1636], ["Si", 0.5, 0.8333, 0.1636], ["Si", 0.5, 0.3333, 0.1636], ["Si", 0.6667, 0.6667, 0.1636], ["Si", 0.8333, 0.0, 0.1636], ["Si", 0.6667, 0.1667, 0.1636], ["Si", 0.8333, 0.5, 0.1636], ["Si", 0.0, 0.8333, 0.1636], ["Si", 0.0, 0.3333, 0.1636], ["C", 1.0, 0.5, 0.1771], ["C", 0.1667, 0.8333, 0.1771], ["C", 0.0, 0.0, 0.1771], ["C", 0.1667, 0.3333, 0.1771], ["C", 0.3333, 0.6667, 0.1771], ["C", 0.3333, 0.1667, 0.1771], ["C", 0.5, 0.5, 0.1771], ["C", 0.6667, 0.8333, 0.1771], ["C", 0.5, 1.0, 0.1771], ["C", 0.6667, 0.3333, 0.1771], ["C", 0.8333, 0.6667, 0.1771], ["C", 0.8333, 0.1667, 0.1771], ["Si", 1.0, 0.5, 0.2181], ["Si", 0.1667, 0.8333, 0.2181], ["Si", 0.0, 0.0, 0.2181], ["Si", 0.1667, 0.3333, 0.2181], ["Si", 0.3333, 0.6667, 0.2181], ["Si", 0.3333, 0.1667, 0.2181], ["Si", 0.5, 0.5, 0.2181], ["Si", 0.6667, 0.8333, 0.2181], ["Si", 0.5, 1.0, 0.2181], ["Si", 0.6667, 0.3333, 0.2181], ["Si", 0.8333, 0.6667, 0.2181], ["Si", 0.8333, 0.1667, 0.2181], ["C", 0.1667, 0.6667, 0.2318], ["C", 0.3333, 0.0, 0.2318], ["C", 0.1667, 0.1667, 0.2318], ["C", 0.3333, 0.5, 0.2318], ["C", 0.5, 0.8333, 0.2318], ["C", 0.5, 0.3333, 0.2318], ["C", 0.6667, 0.6667, 0.2318], ["C", 0.8333, 0.0, 0.2318], ["C", 0.6667, 0.1667, 0.2318], ["C", 0.8333, 0.5, 0.2318], ["C", 0.0, 0.8333, 0.2318], ["C", 0.0, 0.3333, 0.2318], ["H", 0.1667, 0.6667, 0.2549], ["H", 0.3333, 0.0, 0.2549], ["H", 0.1667, 0.1667, 0.2549], ["H", 0.3333, 0.5, 0.2549], ["H", 0.5, 0.8333, 0.2549], ["H", 0.5, 0.3333, 0.2549], ["H", 0.6667, 0.6667, 0.2549], ["H", 0.8333, 0.0, 0.2549], ["H", 0.6667, 0.1667, 0.2549], ["H", 0.8333, 0.5, 0.2549], ["H", 0.0, 0.8333, 0.2549], ["H", 0.0, 0.3333, 0.2549], ["O", 0.3104, 0.2212, 0.8631], ["O", 0.9881, 0.4951, 0.6301], ["Mg", 0.3848, 0.8044, 0.7747], ["O", 0.9853, 0.7642, 0.7352], ["O", 0.8378, 0.676, 0.6298], ["Mg", 0.8502, 0.5423, 0.7299], ["Lu", 0.347, 0.5372, 0.7825], ["O", 0.008, 0.5089, 0.9633], ["O", 0.8441, 0.9901, 0.6744], ["O", 0.9647, 0.9187, 0.8603], ["Mg", 0.4936, 0.8447, 0.9426], ["O", 0.941, 0.2477, 0.7408], ["O", 0.9574, 0.2344, 0.8564], ["O", 0.6666, 0.9964, 0.8529], ["Mg", 0.7195, 0.3815, 0.7785], ["Mg", 0.0114, 0.8437, 0.9391], ["Lu", 0.3948, 0.1204, 0.8237], ["Lu", 0.1607, 0.4898, 0.6566], ["O", 0.8367, 0.167, 0.9641], ["O", 0.3338, 0.1647, 0.6289], ["O", 0.3321, 0.6668, 0.6303], ["O", 0.8421, 0.3441, 0.9104], ["O", 0.1907, 0.1106, 0.81], ["O", 0.3224, 0.1563, 0.9646], ["O", 0.0965, 0.0896, 0.7209], ["O", 0.3125, 0.3708, 0.7509], ["Lu", 0.6725, 0.1822, 0.9371], ["O", 0.9299, 0.5144, 0.7669], ["Mg", 0.1837, 0.6751, 0.9417], ["O", 0.4465, 0.9758, 0.8017], ["Mg", 0.0962, 0.7187, 0.7651], ["O", 0.1743, 0.3761, 0.8069], ["Mg", 0.8166, 0.2809, 0.7116], ["O", 0.6692, 0.1741, 0.6799], ["Lu", 0.5037, 0.2258, 0.6623], ["O", 0.0146, 0.0137, 0.6275], ["Mg", 0.3192, 0.6843, 0.7083], ["O", 0.6897, 0.3542, 0.9634], ["O", 0.9948, 0.3042, 0.6799], ["Mg", 0.1723, 0.9973, 0.6485], ["O", 0.6688, 0.2956, 0.7384], ["Lu", 0.1298, 0.2987, 0.7178], ["O", 0.1416, 0.531, 0.9059], ["Mg", 0.162, 0.249, 0.8371], ["Lu", 0.6581, 0.6468, 0.9382], ["Lu", 0.0306, 0.3491, 0.9349], ["O", 0.2039, 0.6507, 0.7919], ["Mg", 0.8404, 0.0556, 0.7568], ["O", 0.3578, 0.1451, 0.7369], ["O", 0.6688, 0.3283, 0.6295], ["Mg", 0.8553, 0.5132, 0.9346], ["O", 0.1689, 0.0071, 0.9172], ["O", 0.6219, 0.9755, 0.7593], ["Mg", 0.0006, 0.9423, 0.8174], ["Mg", 0.7558, 0.2073, 0.8429], ["O", 0.7783, 0.2596, 0.8032], ["O", 0.8496, 0.9517, 0.7938], ["O", 0.3396, 0.6781, 0.9643], ["Lu", 0.6515, 0.9816, 0.6608], ["O", 0.6675, 0.8235, 0.6299], ["O", 0.488, 0.1411, 0.911], ["O", 0.4943, 0.9889, 0.6298], ["Mg", 0.1574, 0.1498, 0.9425], ["Lu", 0.1992, 0.9515, 0.7149], ["Mg", 0.1664, 0.7171, 0.8872], ["Lu", 0.8519, 0.0253, 0.8814], ["Mg", 0.9211, 0.9295, 0.7054], ["O", 0.8239, 0.1615, 0.6289], ["O", 0.496, 0.4992, 0.9641], ["O", 0.4894, 0.2574, 0.7876], ["O", 0.5731, 0.2023, 0.8556], ["O", 0.5187, 0.795, 0.6891], ["O", 0.2563, 0.8894, 0.8576], ["Mg", 0.2667, 0.1922, 0.771], ["Mg", 0.3211, 0.8398, 0.6518], ["O", 0.1667, 0.8314, 0.964], ["O", 0.497, 0.0057, 0.9646], ["O", 0.6757, 0.5312, 0.9009], ["O", 0.2936, 0.8658, 0.7449], ["O", 0.0184, 0.5452, 0.8435], ["Mg", 0.1394, 0.7378, 0.8246], ["Lu", 0.0061, 0.4277, 0.8007], ["O", 0.3993, 0.674, 0.7452], ["O", 0.3396, 0.8319, 0.914], ["O", 0.9919, 0.9899, 0.9651], ["O", 0.7832, 0.8683, 0.7358], ["Lu", 0.4909, 0.9818, 0.8814], ["O", 0.5267, 0.4153, 0.6878], ["Mg", 0.9838, 0.1604, 0.6504], ["O", 0.6585, 0.8316, 0.9637], ["Lu", 0.8393, 0.7612, 0.7675], ["O", 0.151, 0.3237, 0.6287], ["O", 0.6869, 0.5465, 0.7564], ["O", 0.9956, 0.6912, 0.9103], ["Lu", 0.5079, 0.3755, 0.7325], ["O", 0.6556, 0.99, 0.9136], ["O", 0.3252, 0.012, 0.6762], ["Lu", 0.6445, 0.9384, 0.8071], ["Mg", 0.1708, 0.0116, 0.8765], ["Mg", 0.3266, 0.0058, 0.9395], ["O", 0.159, 0.8262, 0.6285], ["Mg", 0.8619, 0.7261, 0.8863], ["Lu", 0.4988, 0.5829, 0.6676], ["O", 0.1859, 0.6892, 0.6798], ["O", 0.2978, 0.4949, 0.6905], ["O", 0.1656, 0.3195, 0.9645], ["O", 0.9917, 0.1509, 0.9164], ["Lu", 0.9807, 0.657, 0.6623], ["Mg", 0.5878, 0.8225, 0.7304], ["Lu", 0.5034, 0.0933, 0.7582], ["Mg", 0.995, 0.4184, 0.876], ["Lu", 0.5149, 0.313, 0.8855], ["O", 0.0188, 0.7894, 0.7986], ["Mg", 0.8536, 0.8522, 0.6471], ["Mg", 0.8319, 0.9943, 0.9428], ["O", 0.8665, 0.478, 0.6907], ["Mg", 0.8241, 0.3237, 0.6536], ["O", 0.8179, 0.8403, 0.9139], ["O", 0.8372, 0.6664, 0.9628], ["O", 0.0105, 0.8603, 0.6768], ["O", 0.49, 0.4922, 0.6288], ["O", 0.5103, 0.7244, 0.8023]]}, "definitions": "The barrier for holes is the channel's valence edge less the insulator's, and that for electrons is the insulator's conduction edge less the channel's. By our own rule, the glass's valence edge passes over one filled level for every 20 anions, which in oxides usually puts it 0.2 to 0.7 eV under the highest, and with nitrogen can put it further. Its conduction edge passes over up to as many empty levels that are spread over fewer than ten atoms.", "run_times": ["r²SCAN and HSE06 on the channel's crystal (8 atoms): 8 s on 16 vCPUs (Intel Xeon).", "melt, quench and vibrations of the glass with PET-MAD, 6 runs (110 atoms): 1,781 to 2,614 s each on 4 vCPUs (AMD EPYC).", "r²SCAN relaxation of the glass in the DFT code, 6 runs (110 atoms): 195 to 637 s each on 16 vCPUs (Intel Xeon).", "levels of the glass in the DFT code, once with HSE06 and twice with dielectric-dependent PBE0, 6 runs (110 atoms): 426 to 888 s each on 16 vCPUs (AMD EPYC, Intel Xeon).", "melt and quench of the insulator on the channel with PET-MAD, 10 runs (290 atoms): 672 to 1,357 s each on 16 vCPUs (AMD EPYC, Intel Xeon).", "r²SCAN relaxation of the stack in the DFT code, 10 runs (386 atoms): 282 to 606 s each on 16 vCPUs (Intel Xeon)."]}